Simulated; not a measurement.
{"material": "amorphous SiO₂/largely crystalline HfO₂ with an oxide layer of 75% B and 25% Ba", "family": "dipole layers between amorphous silica and largely crystalline hafnia", "design": {"dopant": "B", "codopant": "Ba", "share": 25}, "added_cations_1e14_per_cm2": {"B": 5.44, "Ba": 1.81}, "method": "Learned potentials made this structure. NEP89 quenched the two films, and PET-MAD relaxed them, and then, with every mass set to 25 u, melted the middle of the stack at 5000 K, held it at 3200 K for 4.5 ps, cooled it to 1400 K in 9 ps and then to 100 K, and relaxed it. r²SCAN at 500 eV (PAW, Γ point, dipole correction) then relaxed it for up to 12 steps, towards 0.12 eV/Å. Atoms tagged 0 stayed where the potentials put them, and those tagged 2 moved as one body. The undoped stacks' and crystalline oxides' values were calculated beforehand in the DFT code, with the same PAW files. A threshold shift is the vacuum step of a blank, which is the same stack with a layer of HfO₂, less this stack's.", "check_against_measurements": "This method missed its check: for six elements, differences between mean shifts were 0.32 V off, where 0.25 was allowed and predicting no change gives 0.44. That supports a large change's direction, and not its size. The other quantities are unchecked. No measured shift was compared for B. No measured shift was compared for Ba.", "limits": "There is no silicon channel, gate metal or fixed charge, and the layer was put at the interface by hand. The potentials have no explicit long-range electrostatics. PET-MAD's energies favour large dipoles more than r²SCAN's do, so it probably exaggerates differences between layers. The slab's free faces can set its gap. The melt's height is fixed by an assumed volume for each oxide, which the added thickness mostly repeats.", "note": "This is one small glass. Its step scatters from glass to glass by 0.6 to 1.2 V, depending on the layer, so only the mean of many is a prediction. A state's shares are as the DFT code divides it among the atoms, and another division would give other shares.", "zero_of_the_shifts": "The blank only adds HfO₂ to HfO₂, which should shift nothing, yet its vacuum step lies 0.26 ± 0.05 V from that of the stack with no layer, for an unknown cause. So the zero of these shifts is unsure by about that much, and those from the blank were mostly more negative than the measured ones.", "threshold_shift_of_all_cells_V": {"mean": -0.662, "standard_error": 0.083, "cells": 128, "mean_from_the_stack_with_no_layer": -0.397}, "r2SCAN": {"vacuum_step_hafnia_less_silica_eV": -0.831, "slab_gap_eV": 3.827, "highest_filled_state_shares": {"O": 0.94, "Si": 0.0, "Hf": 0.05, "Ba": 0.0, "B": 0.0}, "lowest_empty_state_shares": {"O": 0.44, "Si": 0.0, "Hf": 0.56, "Ba": 0.0, "B": 0.0}, "threshold_shift_V": -0.552, "largest_force_left_eV_per_angstrom": 0.073, "dopants": {"B": {"effective_coordination_number": 2.97, "oxygen_bond_angstrom": 1.367, "share_of_its_oxygens_on_Si": 0.44, "share_of_its_oxygens_on_Hf": 0.44}, "Ba": {"effective_coordination_number": 5.93, "oxygen_bond_angstrom": 2.798, "share_of_its_oxygens_on_Si": 0.64, "share_of_its_oxygens_on_Hf": 0.29}}, "Si_O_Si_bridges": 42, "oxygens_on_one_Si": 12, "O_O_bonds": 0}, "structure_from_the_learned_potentials": {"cell_angstrom": [10.5, 10.5, 29.0], "elements": "O O O O O O O O Si O Si O O O Si O Si O O Si O Si O O Si Si Si O O O Si O O O Si O Si O O O Si O O O O O O O O Si Si Si Si O Si O O O O Si O O Si O Si O Si O O O Si Si Hf O O Hf Hf O O O O Hf O O O O O Hf O Hf O O O O Hf O O Hf O Hf O Hf O O O O O O Hf O O O O Hf Hf Hf O Hf O O Hf O O O Hf O Hf O O O Hf Hf O O Hf O Hf O O O Hf O Hf O O O Ba B O B B B O O B Ba O O O O B O O", "tags": "0010101011011011001010000001111001010101011010001010001011110011101010112121222212122121111211212112121222112222121121221121221221221121111212111111111111111111111", "positions_angstrom": [[5.346, 7.885, 5.554], [6.791, 5.822, 5.954], [6.685, 8.693, 9.564], [0.037, 2.566, 6.77], [4.955, 5.035, 11.484], [3.437, 4.273, 8.188], [0.961, 8.178, 16.415], [1.665, 0.792, 5.801], [4.454, 1.514, 13.832], [5.821, 0.529, 10.053], [1.586, 2.216, 6.564], [7.225, 5.093, 9.912], [0.282, 7.308, 12.579], [2.336, 8.826, 7.3], [7.131, 10.314, 9.415], [1.656, 3.362, 9.922], [7.77, 0.373, 6.402], [4.191, 5.452, 5.93], [6.417, 2.908, 11.052], [1.474, 7.513, 7.776], [4.755, 1.27, 12.261], [8.383, 5.905, 6.224], [7.542, 0.557, 7.998], [5.347, 9.317, 7.75], [9.937, 8.491, 6.014], [5.214, 8.133, 8.865], [2.143, 9.734, 5.939], [10.115, 2.197, 11.155], [2.95, 6.558, 11.605], [3.984, 8.28, 9.846], [0.729, 8.912, 12.502], [5.153, 6.782, 7.949], [8.458, 3.424, 8.089], [0.775, 4.594, 11.995], [2.932, 2.97, 9.004], [1.964, 8.961, 11.439], [5.375, 6.476, 6.352], [4.266, 5.958, 13.952], [8.534, 5.994, 7.849], [5.545, 2.401, 14.645], [9.028, 3.075, 6.591], [8.405, 1.204, 12.95], [9.805, 4.616, 9.917], [8.937, 9.77, 6.103], [2.824, 7.733, 14.474], [9.098, 7.178, 5.477], [3.725, 9.862, 5.498], [1.899, 6.135, 6.997], [8.325, 0.189, 10.455], [8.52, 4.809, 8.959], [4.411, 6.345, 12.339], [2.922, 4.879, 6.758], [5.168, 9.394, 6.121], [10.449, 7.977, 7.468], [1.857, 8.78, 15.253], [0.84, 8.941, 5.235], [5.34, 7.599, 12.178], [10.17, 9.996, 11.945], [1.029, 9.419, 14.012], [9.268, 0.85, 11.657], [6.382, 10.398, 5.688], [2.355, 1.893, 7.95], [2.631, 7.761, 10.58], [4.079, 2.404, 9.937], [5.259, 1.808, 10.821], [8.192, 1.866, 5.894], [0.316, 3.64, 10.76], [2.261, 3.598, 5.966], [1.656, 7.284, 9.366], [8.988, 4.465, 5.739], [0.364, 5.743, 13.059], [6.443, 4.514, 11.207], [3.98, 2.427, 23.34], [4.522, 10.452, 14.405], [2.691, 4.18, 23.71], [5.672, 8.101, 17.33], [1.315, 4.179, 22.24], [0.193, 9.43, 21.944], [7.972, 5.922, 21.75], [7.967, 9.424, 21.749], [2.272, 4.369, 16.158], [3.977, 9.427, 23.341], [6.964, 9.577, 18.115], [5.446, 5.928, 21.943], [5.131, 7.677, 23.761], [1.028, 5.823, 18.212], [2.719, 9.428, 21.758], [5.587, 4.092, 18.325], [4.08, 4.056, 19.502], [0.414, 3.988, 18.172], [7.01, 8.153, 15.614], [7.937, 7.676, 23.702], [6.81, 0.727, 20.079], [4.411, 8.41, 18.804], [1.314, 7.68, 22.242], [9.43, 7.652, 19.875], [2.686, 0.678, 23.712], [3.094, 9.44, 19.796], [9.326, 0.767, 20.054], [3.983, 5.927, 23.338], [9.504, 2.271, 18.001], [6.566, 4.179, 22.235], [4.358, 2.317, 17.549], [10.378, 7.68, 23.765], [5.133, 4.178, 23.763], [2.689, 7.68, 23.714], [1.576, 8.238, 19.63], [1.628, 0.569, 20.038], [9.226, 9.427, 23.333], [2.723, 5.931, 21.757], [0.195, 2.43, 21.944], [5.442, 9.43, 21.945], [1.598, 2.223, 17.984], [9.227, 2.428, 23.334], [5.706, 0.749, 18.336], [0.178, 0.772, 18.602], [5.129, 0.679, 23.765], [3.905, 3.31, 15.847], [7.936, 0.68, 23.698], [10.376, 0.678, 23.762], [0.302, 7.597, 18.216], [5.027, 10.074, 16.68], [7.938, 4.181, 23.711], [6.846, 4.258, 20.046], [6.559, 0.679, 22.233], [7.969, 2.436, 21.75], [8.269, 9.403, 19.668], [0.198, 5.93, 21.949], [10.38, 4.177, 23.764], [3.091, 2.212, 14.283], [1.312, 0.679, 22.24], [9.227, 5.926, 23.336], [9.262, 4.353, 19.398], [1.356, 3.748, 20.045], [6.561, 7.679, 22.232], [6.904, 7.729, 20.123], [2.871, 2.506, 19.569], [5.255, 4.559, 16.457], [6.723, 6.107, 17.939], [2.721, 2.425, 21.758], [8.12, 6.116, 19.699], [5.443, 2.43, 21.945], [8.232, 2.544, 19.635], [6.843, 2.454, 18.107], [7.701, 6.995, 13.644], [4.126, 0.704, 19.547], [8.15, 3.004, 14.794], [7.838, 6.146, 17.052], [7.71, 5.874, 15.713], [1.088, 4.67, 15.531], [3.866, 6.932, 14.861], [7.451, 7.057, 15.01], [1.179, 5.488, 14.413], [10.439, 4.176, 16.07], [4.092, 10.163, 15.686], [6.688, 9.418, 12.896], [8.962, 6.502, 17.664], [9.328, 5.299, 13.41], [4.481, 7.209, 16.039], [7.261, 4.881, 12.566], [8.099, 5.77, 13.149], [2.784, 9.937, 15.982], [9.81, 9.558, 18.16]]}, "structure_after_r2SCAN": {"cell_angstrom": [10.5, 10.5, 29.0], "elements": "O O O O O O O O Si O Si O O O Si O Si O O Si O Si O O Si Si Si O O O Si O O O Si O Si O O O Si O O O O O O O O Si Si Si Si O Si O O O O Si O O Si O Si O Si O O O Si Si Hf O O Hf Hf O O O O Hf O O O O O Hf O Hf O O O O Hf O O Hf O Hf O Hf O O O O O O Hf O O O O Hf Hf Hf O Hf O O Hf O O O Hf O Hf O O O Hf Hf O O Hf O Hf O O O Hf O Hf O O O Ba B O B B B O O B Ba O O O O B O O", "tags": "0010101011011011001010000001111001010101011010001010001011110011101010112121222212122121111211212112121222112222121121221121221221221121111212111111111111111111111", "positions_angstrom": [[5.346, 7.885, 5.554], [6.791, 5.822, 5.954], [6.698, 8.661, 9.548], [0.037, 2.566, 6.77], [4.971, 4.916, 11.449], [3.437, 4.273, 8.188], [1.096, 8.083, 16.278], [1.665, 0.792, 5.801], [4.531, 1.432, 13.761], [5.797, 0.48, 9.972], [1.586, 2.216, 6.564], [7.214, 5.075, 9.892], [0.277, 7.276, 12.523], [2.336, 8.826, 7.3], [7.133, 10.284, 9.391], [1.643, 3.349, 9.894], [7.77, 0.373, 6.402], [4.191, 5.452, 5.93], [6.46, 2.828, 10.96], [1.474, 7.513, 7.776], [4.791, 1.199, 12.187], [8.383, 5.905, 6.224], [7.542, 0.557, 7.998], [5.347, 9.317, 7.75], [9.937, 8.491, 6.014], [5.214, 8.133, 8.865], [2.143, 9.734, 5.939], [10.108, 2.166, 11.112], [2.967, 6.471, 11.541], [3.977, 8.276, 9.829], [0.752, 8.872, 12.456], [5.153, 6.782, 7.949], [8.458, 3.424, 8.089], [0.806, 4.541, 11.973], [2.932, 2.97, 9.004], [2.005, 8.909, 11.426], [5.375, 6.476, 6.352], [4.321, 5.869, 13.88], [8.534, 5.994, 7.849], [5.658, 2.304, 14.536], [9.028, 3.075, 6.591], [8.444, 1.133, 12.94], [9.796, 4.612, 9.927], [8.937, 9.77, 6.103], [2.977, 7.723, 14.353], [9.098, 7.178, 5.477], [3.725, 9.862, 5.498], [1.899, 6.135, 6.997], [8.31, 0.152, 10.45], [8.52, 4.809, 8.959], [4.432, 6.244, 12.265], [2.922, 4.879, 6.758], [5.168, 9.394, 6.121], [10.449, 7.977, 7.468], [1.985, 8.73, 15.147], [0.84, 8.941, 5.235], [5.36, 7.491, 12.067], [10.198, 9.954, 11.891], [1.103, 9.382, 13.952], [9.286, 0.811, 11.63], [6.382, 10.398, 5.688], [2.355, 1.893, 7.95], [2.649, 7.709, 10.56], [4.077, 2.393, 9.924], [5.271, 1.76, 10.757], [8.192, 1.866, 5.894], [0.311, 3.611, 10.74], [2.261, 3.598, 5.966], [1.649, 7.264, 9.359], [8.988, 4.465, 5.739], [0.393, 5.711, 13.014], [6.466, 4.426, 11.171], [4.238, 2.407, 23.202], [4.602, 10.363, 14.306], [2.949, 4.16, 23.572], [5.859, 8.08, 17.207], [1.573, 4.159, 22.102], [0.451, 9.409, 21.806], [8.23, 5.902, 21.612], [8.225, 9.404, 21.611], [2.46, 4.377, 15.999], [4.235, 9.407, 23.203], [7.166, 9.553, 17.965], [5.704, 5.908, 21.805], [5.389, 7.657, 23.624], [1.27, 5.794, 18.099], [2.977, 9.407, 21.62], [5.808, 4.076, 18.183], [4.309, 4.036, 19.357], [0.632, 3.967, 18.078], [7.182, 8.138, 15.468], [8.195, 7.656, 23.564], [7.051, 0.72, 19.921], [4.621, 8.357, 18.689], [1.572, 7.66, 22.104], [9.647, 7.617, 19.741], [2.944, 0.657, 23.574], [3.318, 9.421, 19.664], [9.565, 0.734, 19.926], [4.241, 5.907, 23.2], [9.723, 2.237, 17.884], [6.824, 4.159, 22.097], [4.556, 2.301, 17.444], [10.636, 7.66, 23.628], [5.391, 4.158, 23.625], [2.947, 7.66, 23.576], [1.791, 8.243, 19.48], [1.866, 0.552, 19.901], [9.484, 9.407, 23.195], [2.981, 5.911, 21.619], [0.453, 2.41, 21.806], [5.7, 9.409, 21.807], [1.822, 2.204, 17.852], [9.485, 2.408, 23.196], [5.918, 0.734, 18.194], [0.399, 0.736, 18.475], [5.387, 0.658, 23.627], [4.075, 3.283, 15.736], [8.194, 0.66, 23.56], [10.634, 0.658, 23.624], [0.503, 7.543, 18.106], [5.176, 10.048, 16.569], [8.196, 4.161, 23.573], [7.07, 4.227, 19.9], [6.817, 0.659, 22.095], [8.227, 2.416, 21.612], [8.489, 9.373, 19.521], [0.456, 5.91, 21.811], [10.638, 4.157, 23.626], [3.187, 2.138, 14.241], [1.57, 0.659, 22.102], [9.485, 5.906, 23.198], [9.487, 4.325, 19.29], [1.604, 3.724, 19.915], [6.819, 7.659, 22.094], [7.134, 7.707, 19.979], [3.109, 2.475, 19.426], [5.49, 4.495, 16.294], [6.923, 6.088, 17.802], [2.979, 2.405, 21.62], [8.331, 6.08, 19.571], [5.701, 2.409, 21.807], [8.449, 2.505, 19.492], [7.064, 2.432, 17.94], [7.735, 6.913, 13.495], [4.368, 0.678, 19.428], [8.284, 2.916, 14.811], [8.036, 6.131, 16.921], [7.902, 5.868, 15.584], [1.244, 4.666, 15.435], [3.995, 6.896, 14.761], [7.586, 7.023, 14.871], [1.251, 5.522, 14.343], [10.62, 4.139, 15.992], [4.21, 10.093, 15.602], [6.718, 9.337, 12.776], [9.17, 6.459, 17.527], [9.372, 5.22, 13.371], [4.654, 7.19, 15.908], [7.319, 4.747, 12.517], [8.143, 5.667, 13.068], [2.907, 9.865, 15.923], [10.021, 9.53, 18.029]]}, "run_times": ["melt and quench of 2 cells with the learned potential PET-MAD, 64 runs (163 atoms): 2,264 to 5,945 s each on 4 vCPUs (AMD EPYC, Intel Xeon).", "r²SCAN relaxation, 128 runs (163 atoms): 100 to 1,123 s each on 16 vCPUs (AMD EPYC, Intel Xeon).", "HSE06 single point, 4 runs (163 atoms): 363 to 443 s each on 16 vCPUs (AMD EPYC)."]}